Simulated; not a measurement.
{"formula": "MgZr2Nb", "space_group": "P4/mmm", "property": "plasma frequency and Fermi velocity", "method": {"name": "r²SCAN", "program": "The DFT code and BoltzTraP2 26.3.1", "known_error": "In our tests on 28 metals, its plasma frequencies missed the measured ones by 13% in the median and were mostly too high, most of all in the magnets Fe and FeSn, at 1.7 and 2.6 times the measured."}, "notes": ["BoltzTraP2 interpolated the bands from 739 irreducible k-points. The sums over the Fermi surface are at 300 K, without spin–orbit coupling. The plasma frequency is Drude's, unscreened. All electrons are taken to have one mean free path λ, which isn't calculated. Correlations that make electrons heavier are left out.", "These are the figures of the magnetic order that is given, and can change much with that order."], "caution": "The crystal's structure or ground state is in some doubt; see the notes after the results.", "structure": {"cell": {"a": 3.519, "c": 6.923}, "sites": [["Mg", "1a", 0, 0, 0], ["Zr", "2h", 0.5, 0.5, 0.2722], ["Nb", "1b", 0, 0, 0.5]], "relaxed_in": "r²SCAN", "starting_structure": "a calculated one from the Alexandria database"}, "values": {"plasma_frequency_eV": 3.6, "rms_fermi_velocity_1e5_m_per_s": 3.32, "resistivity_times_mean_free_path_1e-16_ohm_m2": 13.7, "lowest_plasma_frequency_eV": 3.33, "highest_plasma_frequency_eV": 3.73, "resistivity_times_mean_free_path_along_best_axis_1e-16_ohm_m2": 12.5, "resistivity_times_mean_free_path_along_worst_axis_1e-16_ohm_m2": 16.9}, "ground_state": {"method": "r²SCAN", "program": "dft", "energy_above_hull_meV_per_atom": 74, "magnetic_order": "antiferromagnetic", "kind_of_order_is_decided_in_this_method": false}, "notes_on_the_results": {"notes": ["The plasma frequency is 3.73 eV in the ab plane and 3.33 along c, with a root mean square of 3.60. On their own k-mesh, these sums have 0.97 states per eV and atom at the Fermi level.", "The resistivity times λ is 12.5 × 10⁻¹⁶ Ω m² in the ab plane and 16.9 along c, with a harmonic mean of 13.7.", "The remaining notes are on the crystal's structure and ground state.", "The magnetic order is undecided, since the lowest states are too close to rank with confidence. DFT often gives a metal weak moments that the real one lacks, so this one's may not be real."]}, "run_times": {"this_property": ["r²SCAN single point with band energies, 7 runs (8 atoms, 1,200 k-points, spin-polarised): from 22 s (bands at 117 k-points) to 38 s (bands at 739 k-points) on 16 vCPUs (AMD EPYC), summing to 3.5 min.", "BoltzTraP2, band interpolation and Boltzmann transport, 4 runs (8 atoms, 16 bands): from 5 s (117 irreducible k-points) to 13 s (739 irreducible k-points) on 4 vCPUs (AMD EPYC), summing to 30 s.", "Together these used 57 vCPU-minutes."]}}